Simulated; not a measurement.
{"formula": "K2Mg2AsP", "space_group": "P4mm", "property": "point defect", "of": {"defect": "P vacancy"}, "method": {"name": "HSE06 supercell at one k-point, with the atoms held where r²SCAN+rVV10 left them after a search in PBEsol, and corrected for its size", "program": "VASP 6.6.1, with our DFT code for the band gap and the permittivities, and pydefect 0.10.1 for the correction", "known_error": "Seven anion vacancies' levels were 0.5 eV from measured ones on average."}, "notes": ["Charges from +3 to −3 were calculated, in a supercell of 48 atoms whose images lie 11.8 Å apart. There, at one mean-value k-point, away from Γ, VASP relaxed 19 defect structures with PBEsol, and then, with r²SCAN+rVV10, the best at each charge that the defect held. A relaxation stops, often at its first step in the second functional, once it is predicted to gain under 4 meV more in the first or 8 meV in the second, and that gain is counted. One that runs out of steps may have up to 50 meV left. The size correction (after Kumagai and Oba) uses a static permittivity of 8.2 to 11.2 by axis.", "The remaining notes are on the crystal's structure and ground state.", "The gap in r²SCAN+rVV10 is typically 20 to 30% too narrow, by our tests."], "values": {"host_band_gap_eV": 2.27, "stable_charges": [2, 1, 0], "transition_levels": [{"charges": "+2/+1", "above_valence_band_eV": 0.49, "below_conduction_band_eV": 1.78}, {"charges": "+1/0", "above_valence_band_eV": 2.0, "below_conduction_band_eV": 0.27}]}, "structure": {"cell": {"a": 4.481, "c": 7.607}, "sites": [["K", "1a", 0, 0, 0], ["K", "1b", 0.5, 0.5, 0.2791], ["Mg", "2c", 0.5, 0, 0.645], ["As", "1a", 0, 0, 0.4495], ["P", "1b", 0.5, 0.5, 0.8278]], "relaxed_in": "r²SCAN+rVV10", "starting_structure": "a calculated one from the Open Quantum Materials Database"}, "ground_state": {"method": "r²SCAN+rVV10", "program": "our DFT code", "energy_above_hull_meV_per_atom": 2, "magnetic_order": "none"}, "notes_on_the_results": {"notes": ["VASP then ran HSE06 on five of the defect's structures and on the perfect cell, with the atoms held. Those are the states that were stable in r²SCAN or might become so, and the hybrid hasn't tested any other charge. The valence-band top is the perfect cell's highest level, moved by r²SCAN's step from its k-point to the true top, and the gap of 2.3 eV is HSE06's by our DFT code.", "As the Fermi level rises through the gap, the defect's charge goes from +2 to +1, then 0. (+2/+1) lies 0.49 eV above the valence-band top and 1.78 eV below the conduction-band bottom. (+1/0) lies 2.00 eV above the valence-band top and 0.27 eV below the conduction-band bottom. No negative state was found to be stable in the gap (though the crossing (0/−1) lies only 0.17 eV inside the conduction band).", "Counting from the valence-band top, the study from r²SCAN+rVV10's energies, in the same gap, has (+2/+1) at 0.50 eV; (+1/0) at 1.94 eV.", "At a charge of +2, with one unpaired electron and 40% of the atoms' spin on four As and one K, its 4 nearest Mg (at first 2.64 Å away) move about 0.2 Å outwards. At a charge of +1, its 4 nearest Mg (at first 2.64 Å away) move about 0.05 Å outwards. At a charge of 0, with one unpaired electron and 51% of the atoms' spin on three K and three Mg, its 4 nearest Mg (at first 2.64 Å away) move by under 0.05 Å on average."]}, "run_times": {"this_property": ["Our DFT code, r²SCAN single point, 2 runs (6 atoms): 7 s (75 k-points) and 12 s (294 k-points) on 4 vCPUs (Intel Xeon).", "Our DFT code, r²SCAN single point with band energies, 3 runs (6 atoms): from 5 s (128 k-points, bands at 4 k-points) to 18 s (75 k-points, bands at 64 k-points) on 4 vCPUs, summing to 29 s.", "Our DFT code, HSE06 single point with band energies (6 atoms, 75 k-points, bands at 2 k-points): 14 s on 16 vCPUs (AMD EPYC).", "Our DFT code, r²SCAN DFPT Γ-point phonons, permittivity and Born charges with their ground state (6 atoms, 100 k-points, further k-points of its own for the field's response): 39 s on 4 vCPUs (AMD EPYC).", "pydefect, finite-size charge corrections, 29 runs: 2 to 3 s each on 4 vCPUs, summing to 70 s.", "Its runs, timed or not, include those on the perfect crystal, and the semilocal search for the defect's structures."]}}